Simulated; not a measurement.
{"formula": "LaAgTe2", "space_group": "P2_1/c", "property": "large polarons", "method": {"name": "r²SCAN+rVV10, by Fröhlich's model and Feynman's solution of it, from the band masses, the Born charges and the vibrations at Γ, with the response to a field in r²SCAN", "program": "dft", "known_error": "In our tests on six simple semiconductors and halides, the electrons' coupling lay within 20% of the value that follows from measurements in five (listed by Devreese, arXiv:cond-mat/0004497) and was half of it in CuCl (whose measured phonon we took from memory), and holes, edges of d or f bands and compounds of Pb, Bi or Po weren't tested."}, "notes": ["Spin–orbit coupling is left out. Where an edge is made of the levels of Te, other than s levels, it can change that carrier's mass severalfold, and the other values change with the mass.", "Masses are in electron masses, at the polar phonons' energy from each band edge, and α is the Fröhlich coupling. The model leaves out short-range forces, which can trap a carrier whatever its α.", "The remaining notes are on the crystal's structure and ground state.", "r²SCAN+rVV10 puts Cu's and Ag's filled d levels too high, so such a compound's gap is typically 0.6 to 1.1 eV too narrow, and can close.", "With spin–orbit coupling a gap in r²SCAN+rVV10 is usually too narrow, so it needn't be nearer the real one than the gap without."], "caution": "Some of these results are doubtful; see the notes after them.", "structure": {"cell": {"a": 7.352, "b": 8.204, "c": 7.942, "beta": 96.54}, "sites": [["Ag", "4e", 0.066, 0.1635, 0.0402], ["La", "4e", 0.3036, 0.5429, 0.2008], ["Te", "4e", 0.1125, 0.6023, 0.7891], ["Te", "4e", 0.4302, 0.225, 0.9986]], "relaxed_in": "r²SCAN+rVV10", "starting_structure": "a calculated one from the Alexandria database"}, "values": {"electron_frohlich_coupling": 0.694, "electron_polaron_binding_meV": 13, "electron_polaron_mass_m_e": 0.37, "hole_frohlich_coupling": 0.725, "hole_polaron_binding_meV": 13, "hole_polaron_mass_m_e": 0.35, "mean_longitudinal_polar_phonon_meV": 18}, "ground_state": {"method": "r²SCAN+rVV10", "program": "dft", "energy_above_hull_meV_per_atom": 6, "magnetic_order": "none"}, "notes_on_the_results": {"notes": ["ε∞ is 10.68 and ε₀ is 19.3, and 1/ε∞ − 1/ε₀, as a mean over directions, is 0.0417. The longitudinal polar modes that screen most lie between 14 and 20 meV.", "Electrons, at Γ: the conductivity mass is 0.32, and α uses ⟨√m⟩² = 0.36. Summed over the polar modes, α is 0.69, and with a mean phonon of 18 meV the length √(ħ/2mω) is 24.4 Å. The polaron is bound by 12.5 meV, and its mass is 0.37. With the band's anisotropy, the coupling is taken to add to the polaron's mass as α = 0.80 would in a round band. By direction and band, the masses run from about 0.19 to 0.96 or more, so one mass stands for them only roughly.", "Holes, at Γ: the conductivity mass is 0.29, and α uses ⟨√m⟩² = 0.39. Summed over the polar modes, α is 0.73, and with a mean phonon of 18 meV the length √(ħ/2mω) is 23.3 Å. The polaron is bound by 13.1 meV, and its mass is 0.35. With the band's anisotropy, the coupling is taken to add to the polaron's mass as α = 1.00 would in a round band. By direction and band, the masses run from about 0.12 to 1.1 or more, so one mass stands for them only roughly.", "With so narrow a calculated gap, ε∞ and a light band's mass can be far off, and the polarons' values with them."]}, "run_times": {"this_property": ["r²SCAN+rVV10 finite-difference Γ-point phonons with their ground state (16 atoms, 54 k-points): 8.6 min on 16 vCPUs (Intel Xeon).", "r²SCAN DFPT permittivity and Born charges with their ground state (16 atoms, 54 k-points, 160-point k-mesh for the density and further k-points of its own for the field's response): 6.2 min on 16 vCPUs (Intel Xeon).", "r²SCAN+rVV10 single point with band energies (16 atoms, 54 k-points, bands at 105 k-points): 53 s on 16 vCPUs (Intel Xeon).", "Together these used 4.2 vCPU-hours."]}}